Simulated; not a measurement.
{"formula": "SrWON2", "space_group": "P1", "property": "point defect", "of": {"defect": "interstitial H"}, "method": {"name": "r²SCAN supercell at one k-point, searched from several starting structures in PBEsol, corrected for its size, and set against HSE06's band edges", "program": "VASP 6.6.1, with our DFT code for the band edges and the permittivity, and pydefect 0.10.1 for the correction", "known_error": "Hydrogen's levels were 0.07 eV from measured ones on average in eight semiconductors; formation energies were 0.5 eV off for Schottky and Frenkel pairs, nearly all in halides, and a like calculation of neutral oxygen vacancies was 0.8 eV off."}, "notes": ["Charges from +1 to −1 were calculated, in a supercell of 60 atoms whose images lie 9.7 Å apart. There, at one mean-value k-point, away from Γ, VASP relaxed twelve defect structures with PBEsol, and then, with r²SCAN, the best at each charge that the defect held. A relaxation stops, often at its first step in the second functional, once it is predicted to gain under 4 meV more in the first or 8 meV in the second, and that gain is counted. One that runs out of steps may have up to 50 meV left. The size correction (after Kumagai and Oba) uses a static permittivity of 26 to 74 by axis.", "Only its likeliest places were calculated, so a lower one may have been missed. Only the nearest neighbours are listed, so longer bonds may be left out."], "values": {"host_band_gap_eV": 1.41, "stable_charges": [1, 0], "transition_levels": [{"charges": "+1/0", "above_valence_band_eV": 1.4, "below_conduction_band_eV": 0.0, "kind": "shallow donor"}], "formation_energy_with_fermi_level_at_valence_band_top_eV": {"+1": -0.15, "0": 1.25, "-1": 3.0}, "formation_energy_with_fermi_level_in_mid_gap_eV": 0.56, "growth_for_these_energies": {"favours_the_defect": "most", "chemical_potentials_from_elements_at_0_K_eV": {"H": -0.71}, "in_equilibrium_with": ["H₂ gas at 1000 K and 1 bar"]}}, "structure": {"cell": {"a": 5.613, "b": 5.664, "c": 9.802, "alpha": 74.53, "beta": 73.71, "gamma": 60.72}, "sites": [["Sr", "1a", 0, 0, 0], ["Sr", "1a", 0.2345, 0.2729, 0.2445], ["Sr", "1a", 0.4874, 0.5349, 0.4836], ["Sr", "1a", 0.7432, 0.7678, 0.7451], ["W", "1a", 0.1028, 0.1576, 0.6115], ["W", "1a", 0.386, 0.3946, 0.8575], ["W", "1a", 0.6352, 0.6164, 0.1075], ["W", "1a", 0.8409, 0.9211, 0.3731], ["O", "1a", 0.2469, 0.7507, 0.2658], ["O", "1a", 0.2693, 0.1867, 0.7797], ["O", "1a", 0.4949, 0.0039, 0.036], ["O", "1a", 0.773, 0.7159, 0.2675], ["N", "1a", 0.0091, 0.5044, 0.5214], ["N", "1a", 0.2609, 0.7146, 0.7431], ["N", "1a", 0.4762, 0.5272, 0.0013], ["N", "1a", 0.5114, 1.0057, 0.5053], ["N", "1a", 0.7396, 0.2472, 0.2466], ["N", "1a", 0.7596, 0.2258, 0.7665], ["N", "1a", 0.9836, 0.507, 1.0007], ["N", "1a", 0.9972, 0.029, 0.4967]], "relaxed_in": "r²SCAN", "starting_structure": "a calculated one from the Open Quantum Materials Database"}, "ground_state": {"method": "r²SCAN", "program": "our DFT code", "energy_above_hull_meV_per_atom": 0, "magnetic_order": "none"}, "notes_on_the_results": {"notes": ["Aligned by the mean electrostatic potential, HSE06's valence-band top lies 0.45 eV below r²SCAN's, and its conduction-band bottom 0.13 eV above r²SCAN's, whose gap is 0.82 eV with the supercell's settings. These values leave out spin–orbit coupling, which narrows the ground state's gap by 0.02 eV. Unless it is said below, a deep level stays put while those edges move, so its depth changes by that edge's shift.", "The level (+1/0) is shallow: no deeper state of its electron was found by a search that began in PBEsol, and a hydrogen-like model with a calculated band mass of 0.61 free-electron masses binds it by under 0.01 eV. No negative state was found to be stable in the gap (though the crossing (+1/−1) lies only 0.17 eV inside the conduction band).", "At a charge of +1, it has 1 N at 1.02 Å.", "At a charge of −1 it or the atoms near it can rearrange, but the best such structure that was found misses being stable by 0.34 eV where it comes nearest: it has 1 N at 1.02 Å.", "H₂ is taken as no richer than at 1000 K and 1 bar, and all else is at 0 K. Steam and hydrogen's other gaseous compounds are counted only as solids at 0 K, so in a crystal that hydrogen reduces easily the true formation energy is higher. With the Fermi level less than 0.15 eV above the valence-band top its energy is below zero, so it would form until it had pushed the Fermi level back.", "The remaining notes are on the crystal's structure and ground state.", "At its size, the gap in r²SCAN is typically 20 to 40% too narrow, by our tests, and can be under half the real one."]}, "run_times": {"this_property": ["Our DFT code, r²SCAN single point (20 atoms, 32 k-points): 16 s on 4 vCPUs (AMD EPYC).", "Our DFT code, HSE06 single point with band energies (20 atoms, 75 k-points, bands at 1 k-point): 3.2 min on 32 vCPUs (AMD EPYC).", "Our DFT code, r²SCAN single point with band energies (20 atoms, 75 k-points, bands at 4 k-points): 12 s on 16 vCPUs (AMD EPYC).", "Our DFT code, r²SCAN DFPT Γ-point phonons, permittivity and Born charges with their ground state (20 atoms, 108 k-points, further k-points of its own for the field's response): 4.7 min on 16 vCPUs (AMD EPYC).", "pydefect, finite-size charge corrections, 12 runs: 2 to 3 s each on 4 vCPUs (Intel Xeon), summing to 25 s.", "Its runs, timed or not, include those on the perfect crystal, and any on an element, but not those behind its hull of competing phases."]}}